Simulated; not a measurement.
{"formula": "K2Al(SO4)F3", "space_group": "Pbcn", "property": "orbital make-up of the electronic states", "method": {"name": "r²SCAN, with Löwdin's projections of the states", "program": "our DFT code", "known_error": "In our tests on 61 crystals, our DFT code and VASP agreed within 0.05 eV on a centre and 1 point on a share nine times in ten, but another choice of orbitals often changes a share by 10 to 60% of itself, and typically moves a centre by 0.1 eV, or by 0.3 for an early metal's d and 0.7 for a metal's p."}, "notes": ["Our DFT code projects the states on free atoms' orbitals, made orthogonal by Löwdin's method, and our own script averages over energy, so counts and shares are approximate.", "A shell's centre is the mean energy of the middle 80% of its filled states, over all its element's atoms, and its marks are the means around their 10% and 90% points. Its count includes its share of the bonds, so a formally empty shell has one too.", "What a shell has below the lowest energy that is counted, as in the 2s bands of N, O and F, is left out, so its count can be short.", "Energies are from the valence-band top, and states are counted down to −12 eV, or −17 for K 3p. A shell may have gaps between its marks, so its centre is a mean and needn't be a level. Weight in a distant band can pull a mark far out, and the centre too.", "The shares of the highest filled and the lowest empty state are means over any states that are degenerate with them. Those within 0.3 eV can differ, since a flatter band nearby can outweigh that state.", "The remaining notes are on the crystal's structure and ground state.", "The gap in r²SCAN is typically 20 to 30% too narrow, by our tests."], "caution": "Some of these results are doubtful; see the notes after them.", "values": {"filled_shells": {"K 3p": {"electrons_per_atom": 6.0, "centre_eV": -10.46, "lower_mark_eV": -10.6, "upper_mark_eV": -10.4}, "Al 3p": {"electrons_per_atom": 0.6, "centre_eV": -5.15, "lower_mark_eV": -8.8, "upper_mark_eV": -2.4}, "S 3p": {"electrons_per_atom": 1.2, "centre_eV": -5.78, "lower_mark_eV": -7.3, "upper_mark_eV": -3.5}, "O 2p": {"electrons_per_atom": 4.9, "centre_eV": -2.46, "lower_mark_eV": -6.7, "upper_mark_eV": -0.1}, "F 2p": {"electrons_per_atom": 5.7, "centre_eV": -2.72, "lower_mark_eV": -5.0, "upper_mark_eV": -1.4}}, "shares_within_0.3_eV_of_the_valence_band_top_percent": {"O 2p": 96, "F 2p": 3, "the rest": 1}, "shares_within_0.3_eV_of_the_conduction_band_bottom_percent": {"O 2p": 2, "F 2p": 1, "the rest": 97}, "shares_of_the_highest_filled_state_percent": {"O 2p": 97, "F 2p": 1, "the rest": 1}, "shares_of_the_lowest_empty_state_percent": {"O 2p": 2, "the rest": 98}}, "structure": {"cell": {"a": 10.84, "b": 8.343, "c": 6.842}, "sites": [["K", "8d", 0.1971, 0.3214, 0.1989], ["Al", "4a", 0, 0, 0], ["S", "4c", 0, 0.69, 0.25], ["O", "8d", 0.0538, 0.2033, 0.5938], ["O", "8d", 0.1004, 0.405, 0.8309], ["F", "4c", 0, 0.0852, 0.25], ["F", "8d", 0.1565, 0.0543, 0.9764]], "relaxed_in": "r²SCAN", "starting_structure": "a measured one from the Crystallography Open Database"}, "ground_state": {"method": "r²SCAN", "program": "our DFT code", "energy_above_hull_meV_per_atom": 0, "magnetic_order": "none"}, "notes_on_the_results": {"notes": ["The highest energy at which K 3p holds most of the states is −10.31 eV, and the next band begins 1.40 eV above that.", "The rest of the states lies in shells that aren't named, such as most elements' outer s, or in no orbital, as between the atoms. At the conduction-band bottom it is so large that the named shells are a poor description. Most metals' empty p shells aren't projected on, so their neighbours' counts and shares take in part of that weight."]}, "run_times": {"this_property": ["Our DFT code, r²SCAN single point with density of states (44 atoms, 36 k-points, 280-point k-mesh for the density of states): 61 s on 16 vCPUs (AMD EPYC)."]}}